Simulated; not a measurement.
{"material": "Ru(0001) on SrMoO₄(112) (scheelite structure)", "family": "metal films on oxides and halides", "design": {"metal": "Ru(0001)", "substrate": "SrMoO4(112)"}, "interface": "Ru(0001) on SrMoO₄(112) (scheelite structure)", "metal_structure": "hcp", "model": "A clean film on a clean face, at 0 K. It is strained to a common cell with at least six of its atoms to a layer, and never to a smaller one or a multiple of that, even where the two lattices match, so it usually meets the face at many different sites. The work of adhesion is the work to part them, or twice the metal's surface energy if that is less. The contact angle follows from it by the Young–Dupré equation.", "method": "r²SCAN+rVV10 with PAW at 450 eV, in the DFT code. The learned potential PET-MAD searched for the face's reconstruction and the film's placing, and DFT relaxed the lowest that it found, with the ceramic's lower half held and the film's outer layers rigid. There is no dipole correction. Each material's crystal and surface energy, and an insulator's band edges, were calculated once beforehand, and aren't among this design's timed runs.", "check_against_measurements": {"summary": "The work of adhesion was compared with published wetting, mostly read at second hand (Harding 1970, Ogino 1973, Li 1992, Gladkikh 2015, and others). Nearly all is of liquid drops, whose works were divided by 0.78, the median ratio of the liquids' measured tensions to the calculated surface energies. On 46 pairs, changes were 0.73 J/m² off, against 0.84 for predicting none, but changes of substrate alone were no better than predicting none, and Fe, Co and Ni on silica came out about 1 J/m² too low. So the least change is supported only for a change of metal. A single contact angle, fitted to all pairs, does better, at 0.60. Pairs that reacted in the laboratory were left out, though some are allowed here, such as Ti on MgO. The angle was not scored, and the height and the barrier are unchecked. Three pairs that were found later, on Y₂O₃ and BaTiO₃, were missed by 0.4 to 0.6 J/m², and leave those figures nearly as they are. Only 16 of the listed crystals were compared, so the rest are unchecked, as are films of Sb, Bi and compounds.", "properties": {"work of adhesion": {"bar": "missed, with an error in a change of 0.73 J/m² where at most 0.45 was allowed, and 73% of signs right where 80% were needed", "least_change_taken_as_resolved": "0.8 J/m²"}}, "failed": {"a work of adhesion's change between two substrates": "an error in a change of 0.68 J/m², against a bar of 0.45 and 0.60 for predicting no change"}}, "warnings": ["There is no Hubbard U, and no spin unless the metal is a magnet, so electrons that pass to the oxide's cations are poorly described."], "work_of_adhesion_J_per_m2": 1.01, "work_to_part_J_per_m2": 1.01, "work_to_part_before_sides_relax_J_per_m2": 1.27, "work_to_part_by_PET_MAD_J_per_m2": 0.58, "given_back_as_sides_relax_J_per_m2": {"film": 0.05, "ceramic": 0.21}, "contact_angle_degrees": 134, "metal_surface_energy_J_per_m2": 3.24, "ceramic_surface_energy_mean_of_both_faces_J_per_m2": 0.75, "first_layer_above_highest_ceramic_atom_angstrom": 1.64, "first_layer_to_nearest_ceramic_atom": {"Ru–O": {"least_angstrom": 2.14, "mean_angstrom": 2.72, "film_atoms": 17, "film_atoms_near_the_least": 8, "near_means_within_angstrom": 0.35}, "Ru–Sr": {"least_angstrom": 3.22, "mean_angstrom": 3.8, "film_atoms": 17, "film_atoms_near_the_least": 4, "near_means_within_angstrom": 0.35}, "Ru–Mo": {"least_angstrom": 3.27, "mean_angstrom": 3.92, "film_atoms": 17, "film_atoms_near_the_least": 7, "near_means_within_angstrom": 0.35}}, "in_the_top_angstrom_of_a_cell_of_the_bare_face": "2 O", "area_angstrom2": 107.5, "film_principal_strains": [0.0239, -0.0182], "angle_as_laid_between_film_shortest_in_plane_bond_and_face_shortest_repeat_degrees": 19.8, "k_mesh": [4, 2, 1], "electron_barrier_with_HSE06_edges_eV": 1.0, "ceramic_HSE06_gap_on_its_mesh_eV": 5.23, "barrier_range_over_the_middle_atoms_eV": 0.64, "barrier_definition": "The bulk's HSE06 conduction edge, lined up on the electrostatic potential at the slab's middle atoms, less the slab's r²SCAN+rVV10 Fermi level. The range is the span of those atoms' line-ups. That span is between single sites of a thin, relaxed slab, and isn't the mean's error. In 173 test designs the innermost atoms alone moved the mean by at most about 0.25 eV.", "bulk_HSE06_and_r2SCAN_edges_seconds_on_16_CPUs": 236, "crystals": ["SrMoO₄ is indexed in I41/a, with a = 5.385 Å, c = 11.894 Å, as DFT relaxed it. It started from the Crystallography Open Database's entry 4001303, which PET-MAD relaxed first."], "structure_relaxed_by_PET_MAD": {"cell_angstrom": [[0.0, 7.061, 0.0], [-15.23, 0.0, 0.0], [0.0, 0.0, 28.615]], "elements": ["O", "O", "O", "O", "O", "O", "O", "O", "Sr", "Sr", "Mo", "Mo", "Sr", "Sr", "Mo", "Mo", "O", "O", "O", "O", "O", "O", "O", "O", "O", "O", "O", "O", "O", "O", "O", "O", "Mo", "Mo", "Sr", "Sr", "Sr", "Sr", "Mo", "Mo", "O", "O", "O", "O", "O", "O", "O", "O", "O", "O", "O", "O", "O", "O", "O", "O", "Sr", "Sr", "Mo", "Mo", "Sr", "Sr", "Mo", "Mo", "O", "O", "O", "O", "O", "O", "O", "O", "Ru", "Ru", "Ru", "Ru", "Ru", "Ru", "Ru", "Ru", "Ru", "Ru", "Ru", "Ru", "Ru", "Ru", "Ru", "Ru", "Ru", "Ru", "Ru", "Ru", "Ru", "Ru", "Ru", "Ru", "Ru", "Ru", "Ru", "Ru", "Ru", "Ru", "Ru", "Ru", "Ru", "Ru", "Ru", "Ru", "Ru", "Ru", "Ru", "Ru", "Ru", "Ru", "Ru", "Ru", "Ru", "Ru", "Ru", "Ru", "Ru", "Ru", "Ru", "Ru", "Ru", "Ru", "Ru", "Ru", "Ru", "Ru", "Ru", "Ru", "Ru", "Ru", "Ru", "Ru", "Ru", "Ru", "Ru", "Ru"], "positions_angstrom": [[-1.672, 6.29, 5.5], [-9.287, 6.29, 5.5], [-1.371, 2.441, 6.338], [-8.986, 2.441, 6.338], [-7.15, 4.608, 6.568], [-14.765, 4.608, 6.568], [-6.095, 1.98, 6.823], [-13.71, 1.98, 6.823], [-3.707, 2.868, 7.239], [-11.322, 2.868, 7.239], [-1.956, 6.493, 7.163], [-9.571, 6.493, 7.163], [-5.834, 6.58, 7.258], [-13.449, 6.58, 7.258], [-15.159, 3.004, 7.159], [-7.544, 3.004, 7.159], [-3.451, 0.44, 7.301], [-11.066, 0.44, 7.301], [-2.409, 4.9, 7.852], [-10.024, 4.9, 7.852], [-0.489, 0.089, 7.988], [-8.104, 0.089, 7.988], [-5.3, 4.401, 8.649], [-12.916, 4.401, 8.649], [-0.297, 3.024, 8.914], [-7.912, 3.024, 8.914], [-5.249, 0.282, 9.538], [-12.864, 0.282, 9.538], [-3.442, 2.499, 9.692], [-11.057, 2.499, 9.692], [-2.374, 6.943, 10.152], [-9.989, 6.943, 10.152], [-5.711, 4.433, 10.372], [-13.326, 4.433, 10.372], [0.0, 0.902, 10.372], [-7.615, 0.902, 10.372], [-1.904, 4.433, 10.372], [-9.519, 4.433, 10.372], [-3.808, 0.902, 10.372], [-11.423, 0.902, 10.372], [-7.149, 5.46, 10.716], [-14.753, 5.46, 10.719], [-6.043, 2.833, 11.078], [-13.665, 2.834, 11.076], [-4.271, 5.072, 11.188], [-11.877, 5.017, 11.224], [-1.502, 2.39, 12.006], [-9.223, 2.255, 12.009], [-4.145, 0.961, 12.126], [-11.761, 0.91, 12.135], [-1.495, 5.328, 12.684], [-9.085, 5.124, 12.719], [-7.163, 0.41, 12.862], [-14.722, 0.426, 12.838], [-6.075, 4.825, 13.291], [-13.698, 4.835, 13.349], [-3.743, 5.986, 13.552], [-11.34, 5.749, 13.603], [-1.97, 2.611, 13.7], [-9.497, 2.144, 13.753], [-5.706, 2.395, 13.594], [-13.364, 2.374, 13.582], [-15.168, 5.855, 13.387], [-7.56, 5.805, 13.356], [-3.47, 3.561, 13.794], [-10.923, 3.149, 14.238], [-2.382, 1.063, 14.486], [-9.808, 0.497, 14.387], [-0.546, 3.335, 14.535], [-8.007, 2.745, 14.547], [-7.85, 5.838, 15.102], [-0.333, 6.136, 15.095], [-12.506, 7.808, 16.771], [-11.609, 5.347, 16.814], [-10.756, 9.949, 16.682], [-15.098, 8.223, 16.818], [-14.252, 5.734, 16.774], [-13.354, 10.302, 16.816], [-17.877, 8.578, 16.687], [-16.954, 6.118, 16.77], [-16.047, 10.648, 16.706], [-20.53, 9.028, 16.802], [-19.661, 6.551, 16.787], [-18.774, 11.116, 16.734], [-23.189, 9.527, 16.681], [-22.294, 6.966, 16.761], [-21.378, 4.477, 16.803], [-25.094, 7.426, 16.671], [-24.11, 4.958, 16.781], [-13.693, 8.779, 18.862], [-12.806, 6.278, 18.852], [-11.894, 10.85, 18.853], [-16.4, 9.19, 18.804], [-15.483, 6.695, 18.853], [-14.607, 11.266, 18.833], [-19.046, 9.591, 18.816], [-18.175, 7.105, 18.818], [-17.278, 4.604, 18.792], [-21.776, 10.014, 18.829], [-20.871, 7.524, 18.851], [-19.952, 5.017, 18.844], [-24.462, 10.436, 18.768], [-23.554, 7.972, 18.765], [-22.647, 5.462, 18.853], [-10.99, 8.381, 18.785], [-25.334, 5.9, 18.816], [-12.482, 7.808, 20.987], [-11.586, 5.316, 20.987], [-10.691, 9.885, 20.987], [-15.17, 8.224, 20.987], [-14.274, 5.731, 20.987], [-13.378, 10.3, 20.987], [-17.858, 8.639, 20.987], [-16.962, 6.147, 20.987], [-16.066, 10.716, 20.987], [-20.545, 9.054, 20.987], [-19.65, 6.562, 20.987], [-18.754, 11.131, 20.987], [-23.233, 9.47, 20.987], [-22.337, 6.977, 20.987], [-21.441, 4.485, 20.987], [-25.025, 7.393, 20.987], [-24.129, 4.901, 20.987], [-13.677, 8.777, 23.115], [-12.781, 6.285, 23.115], [-11.885, 10.854, 23.115], [-16.365, 9.193, 23.115], [-15.469, 6.7, 23.115], [-14.573, 11.27, 23.115], [-19.052, 9.608, 23.115], [-18.156, 7.116, 23.115], [-17.26, 4.624, 23.115], [-21.74, 10.023, 23.115], [-20.844, 7.531, 23.115], [-19.948, 5.039, 23.115], [-24.428, 10.439, 23.115], [-23.532, 7.946, 23.115], [-22.636, 5.454, 23.115], [-10.989, 8.362, 23.115], [-25.324, 5.87, 23.115]]}, "structure_relaxed_by_DFT": {"cell_angstrom": [[0.0, 7.061, 0.0], [-15.23, 0.0, 0.0], [0.0, 0.0, 28.615]], "elements": ["O", "O", "O", "O", "O", "O", "O", "O", "Sr", "Sr", "Mo", "Mo", "Sr", "Sr", "Mo", "Mo", "O", "O", "O", "O", "O", "O", "O", "O", "O", "O", "O", "O", "O", "O", "O", "O", "Mo", "Mo", "Sr", "Sr", "Sr", "Sr", "Mo", "Mo", "O", "O", "O", "O", "O", "O", "O", "O", "O", "O", "O", "O", "O", "O", "O", "O", "Sr", "Sr", "Mo", "Mo", "Sr", "Sr", "Mo", "Mo", "O", "O", "O", "O", "O", "O", "O", "O", "Ru", "Ru", "Ru", "Ru", "Ru", "Ru", "Ru", "Ru", "Ru", "Ru", "Ru", "Ru", "Ru", "Ru", "Ru", "Ru", "Ru", "Ru", "Ru", "Ru", "Ru", "Ru", "Ru", "Ru", "Ru", "Ru", "Ru", "Ru", "Ru", "Ru", "Ru", "Ru", "Ru", "Ru", "Ru", "Ru", "Ru", "Ru", "Ru", "Ru", "Ru", "Ru", "Ru", "Ru", "Ru", "Ru", "Ru", "Ru", "Ru", "Ru", "Ru", "Ru", "Ru", "Ru", "Ru", "Ru", "Ru", "Ru", "Ru", "Ru", "Ru", "Ru", "Ru", "Ru", "Ru", "Ru", "Ru", "Ru"], "positions_angstrom": [[-1.672, 6.29, 5.5], [-9.287, 6.29, 5.5], [-1.371, 2.441, 6.338], [-8.986, 2.441, 6.338], [-7.15, 4.608, 6.568], [-14.765, 4.608, 6.568], [-6.095, 1.98, 6.823], [-13.71, 1.98, 6.823], [-3.707, 2.868, 7.239], [-11.322, 2.868, 7.239], [-1.956, 6.493, 7.163], [-9.571, 6.493, 7.163], [-5.834, 6.58, 7.258], [-13.449, 6.58, 7.258], [-15.159, 3.004, 7.159], [-7.544, 3.004, 7.159], [-3.451, 0.44, 7.301], [-11.066, 0.44, 7.301], [-2.409, 4.9, 7.852], [-10.024, 4.9, 7.852], [-0.489, 0.089, 7.988], [-8.104, 0.089, 7.988], [-5.3, 4.401, 8.649], [-12.916, 4.401, 8.649], [-0.297, 3.024, 8.914], [-7.912, 3.024, 8.914], [-5.249, 0.282, 9.538], [-12.864, 0.282, 9.538], [-3.442, 2.499, 9.692], [-11.057, 2.499, 9.692], [-2.374, 6.943, 10.152], [-9.989, 6.943, 10.152], [-5.711, 4.433, 10.372], [-13.326, 4.433, 10.372], [0.0, 0.902, 10.372], [-7.615, 0.902, 10.372], [-1.904, 4.433, 10.372], [-9.519, 4.433, 10.372], [-3.808, 0.902, 10.372], [-11.423, 0.902, 10.372], [-7.152, 5.462, 10.647], [-14.761, 5.462, 10.638], [-6.035, 2.823, 11.041], [-13.654, 2.823, 11.036], [-4.277, 5.082, 11.18], [-11.876, 5.038, 11.198], [-1.495, 2.396, 11.954], [-9.188, 2.277, 11.931], [-4.144, 0.975, 12.113], [-11.758, 0.932, 12.119], [-1.498, 5.396, 12.63], [-9.088, 5.17, 12.669], [-7.144, 0.424, 12.822], [-14.694, 0.428, 12.823], [-6.108, 4.831, 13.232], [-13.726, 4.82, 13.239], [-3.758, 6.005, 13.58], [-11.352, 5.745, 13.592], [-1.969, 2.605, 13.658], [-9.492, 2.155, 13.681], [-5.716, 2.42, 13.576], [-13.354, 2.397, 13.581], [-15.174, 5.865, 13.373], [-7.575, 5.834, 13.344], [-3.451, 3.577, 13.781], [-10.911, 3.167, 14.133], [-2.372, 1.057, 14.442], [-9.825, 0.517, 14.313], [-0.56, 3.354, 14.497], [-8.025, 2.754, 14.521], [-7.89, 5.841, 15.091], [-0.365, 6.119, 15.085], [-12.505, 7.811, 16.736], [-11.626, 5.335, 16.769], [-10.765, 9.94, 16.664], [-15.117, 8.208, 16.775], [-14.256, 5.73, 16.739], [-13.366, 10.285, 16.779], [-17.887, 8.577, 16.664], [-16.946, 6.113, 16.748], [-16.047, 10.65, 16.689], [-20.528, 9.013, 16.759], [-19.666, 6.539, 16.753], [-18.795, 11.108, 16.705], [-23.21, 9.5, 16.667], [-22.304, 6.949, 16.724], [-21.384, 4.469, 16.763], [-25.08, 7.414, 16.663], [-24.119, 4.937, 16.756], [-13.706, 8.762, 18.802], [-12.795, 6.275, 18.798], [-11.909, 10.846, 18.789], [-16.395, 9.172, 18.769], [-15.49, 6.692, 18.818], [-14.603, 11.254, 18.788], [-19.067, 9.586, 18.769], [-18.188, 7.092, 18.771], [-17.286, 4.595, 18.764], [-21.772, 10.005, 18.776], [-20.867, 7.521, 18.806], [-19.963, 5.015, 18.776], [-24.458, 10.428, 18.749], [-23.554, 7.948, 18.752], [-22.652, 5.449, 18.814], [-11.007, 8.367, 18.75], [-25.351, 5.877, 18.77], [-12.49, 7.799, 20.905], [-11.594, 5.307, 20.905], [-10.698, 9.876, 20.905], [-15.178, 8.215, 20.905], [-14.282, 5.722, 20.905], [-13.386, 10.292, 20.905], [-17.866, 8.63, 20.905], [-16.97, 6.138, 20.905], [-16.074, 10.707, 20.905], [-20.553, 9.045, 20.905], [-19.657, 6.553, 20.905], [-18.762, 11.122, 20.905], [-23.241, 9.461, 20.905], [-22.345, 6.968, 20.905], [-21.449, 4.476, 20.905], [-25.033, 7.384, 20.905], [-24.137, 4.892, 20.905], [-13.685, 8.768, 23.033], [-12.789, 6.276, 23.033], [-11.893, 10.845, 23.033], [-16.372, 9.184, 23.033], [-15.476, 6.692, 23.033], [-14.581, 11.261, 23.033], [-19.06, 9.599, 23.033], [-18.164, 7.107, 23.033], [-17.268, 4.615, 23.033], [-21.748, 10.014, 23.033], [-20.852, 7.522, 23.033], [-19.956, 5.03, 23.033], [-24.435, 10.43, 23.033], [-23.54, 7.938, 23.033], [-22.644, 5.445, 23.033], [-10.997, 8.353, 23.033], [-25.331, 5.861, 23.033]]}, "run_times": ["search of a film's placings with PET-MAD (140 atoms): 166 s on 16 vCPUs (AMD EPYC).", "r²SCAN+rVV10 relaxation of a slab, 5 runs (68 to 140 atoms): 75 to 1,001 s each on 16 vCPUs (AMD EPYC, Intel Xeon).", "r²SCAN+rVV10 levels of a slab (140 atoms): 111 s on 16 vCPUs (AMD EPYC)."]}